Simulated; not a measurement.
{"material": "amorphous SiO₂/largely crystalline HfO₂ with an oxide layer of 50% Ca and 50% Ta", "family": "dipole layers between amorphous silica and largely crystalline hafnia", "design": {"dopant": "Ta", "codopant": "Ca", "share": 50}, "added_cations_1e14_per_cm2": {"Ca": 3.63, "Ta": 3.63}, "method": "Learned potentials made this structure. NEP89 quenched the two films, and PET-MAD relaxed them, and then, with every mass set to 25 u, melted the middle of the stack at 5000 K, held it at 3200 K for 4.5 ps, cooled it to 1400 K in 9 ps and then to 100 K, and relaxed it. r²SCAN at 500 eV (PAW, Γ point, dipole correction) then relaxed it for up to 12 steps, towards 0.12 eV/Å. Atoms tagged 0 stayed where the potentials put them, and those tagged 2 moved as one body. The undoped stacks' and crystalline oxides' values were calculated beforehand in the DFT code, with the same PAW files. A threshold shift is the vacuum step of a blank, which is the same stack with a layer of HfO₂, less this stack's.", "check_against_measurements": "This method missed its check: for six elements, differences between mean shifts were 0.32 V off, where 0.25 was allowed and predicting no change gives 0.44. That supports a large change's direction, and not its size. The other quantities are unchecked. No measured shift was compared for Ca.", "limits": "There is no silicon channel, gate metal or fixed charge, and the layer was put at the interface by hand. The potentials have no explicit long-range electrostatics. PET-MAD's energies favour large dipoles more than r²SCAN's do, so it probably exaggerates differences between layers. The slab's free faces can set its gap. The melt's height is fixed by an assumed volume for each oxide, which the added thickness mostly repeats.", "note": "This is one small glass. Its step scatters from glass to glass by 0.6 to 1.2 V, depending on the layer, so only the mean of many is a prediction. A state's shares are as the DFT code divides it among the atoms, and another division would give other shares.", "zero_of_the_shifts": "The blank only adds HfO₂ to HfO₂, which should shift nothing, yet its vacuum step lies 0.26 ± 0.05 V from that of the stack with no layer, for an unknown cause. So the zero of these shifts is unsure by about that much, and those from the blank were mostly more negative than the measured ones.", "threshold_shift_of_all_cells_V": {"mean": -0.554, "standard_error": 0.076, "cells": 128, "mean_from_the_stack_with_no_layer": -0.289}, "r2SCAN": {"vacuum_step_hafnia_less_silica_eV": -1.179, "slab_gap_eV": 3.983, "highest_filled_state_shares": {"O": 0.93, "Si": 0.0, "Hf": 0.05, "Ta": 0.0, "Ca": 0.01}, "lowest_empty_state_shares": {"O": 0.41, "Si": 0.0, "Hf": 0.09, "Ta": 0.47, "Ca": 0.02}, "threshold_shift_V": -0.05, "largest_force_left_eV_per_angstrom": 0.112, "dopants": {"Ca": {"effective_coordination_number": 4.8, "oxygen_bond_angstrom": 2.316, "share_of_its_oxygens_on_Si": 0.06, "share_of_its_oxygens_on_Hf": 0.62}, "Ta": {"effective_coordination_number": 5.41, "oxygen_bond_angstrom": 1.953, "share_of_its_oxygens_on_Si": 0.05, "share_of_its_oxygens_on_Hf": 0.7}}, "Si_O_Si_bridges": 48, "oxygens_on_one_Si": 1, "O_O_bonds": 0}, "structure_from_the_learned_potentials": {"cell_angstrom": [10.5, 10.5, 29.0], "elements": "O Si O O Si Si O O O O O Si O Si O Si O O Si O O O O Si Si O Si O Si O Si O O O Si Si O O Si O O O Si O Si O Si Si Si O O O Si Si O O O Si O O O O O O O Si O O O O O O O O O Hf Hf O O O O O O O O Hf O O O O O O O Hf O O O O O O Hf Hf O O O O Hf O Hf Hf O O O Hf Hf O O O O Hf O O O Hf O Hf O O O Hf Hf Hf O Hf O Hf O Hf Hf Hf Hf O O Hf O O O O O Ta Ta Ta Ca O O O Ca Ca O Ta O Ca O O O O", "tags": "1000001100100110001011011011110010101011100100010011000011100010000010102122111222221221122212122111122111111221111212211121222222222211112211111111111111111111111111", "positions_angstrom": [[8.433, 9.407, 9.495], [5.124, 1.172, 6.096], [5.323, 3.706, 8.434], [8.865, 1.651, 5.799], [7.66, 2.62, 6.318], [10.136, 1.412, 6.769], [7.861, 1.232, 12.198], [3.781, 0.531, 10.193], [8.237, 4.099, 6.065], [4.528, 6.225, 8.44], [0.345, 8.245, 12.141], [8.641, 9.618, 7.926], [7.549, 8.554, 5.074], [3.674, 1.033, 11.733], [3.19, 2.587, 11.791], [0.167, 6.698, 8.46], [8.772, 8.165, 7.224], [3.753, 8.69, 8.901], [2.831, 9.994, 9.353], [9.89, 0.076, 7.647], [9.925, 4.216, 10.023], [5.163, 1.058, 12.381], [0.75, 8.021, 7.664], [9.765, 7.275, 11.442], [1.144, 9.796, 12.109], [2.434, 0.303, 7.959], [7.332, 8.647, 10.414], [8.214, 7.778, 11.466], [2.353, 3.512, 10.776], [3.289, 4.396, 9.834], [5.025, 7.752, 8.484], [9.002, 6.321, 5.255], [6.287, 1.786, 10.137], [10.246, 2.674, 7.797], [9.38, 1.55, 11.73], [6.013, 2.256, 8.63], [10.446, 0.43, 12.136], [3.163, 4.462, 7.036], [10.35, 2.773, 9.385], [1.41, 4.415, 11.783], [6.485, 9.77, 11.175], [3.552, 1.296, 5.715], [1.809, 5.321, 6.734], [1.112, 9.535, 13.888], [9.44, 5.14, 6.284], [1.423, 5.681, 8.287], [2.34, 0.419, 6.35], [10.268, 4.391, 11.612], [8.935, 7.883, 5.615], [7.305, 10.165, 7.201], [1.632, 9.638, 10.427], [9.744, 3.034, 12.336], [4.047, 4.688, 8.428], [1.264, 8.144, 6.114], [5.156, 1.198, 7.734], [0.493, 4.634, 6.014], [6.267, 7.805, 9.542], [6.471, 0.855, 11.455], [9.418, 1.668, 10.105], [9.471, 5.82, 7.761], [0.996, 1.225, 5.944], [10.416, 8.448, 5.211], [9.723, 5.798, 12.16], [2.024, 6.709, 5.868], [6.22, 2.295, 5.606], [6.49, 9.203, 6.153], [7.465, 2.416, 7.922], [5.609, 8.139, 7.008], [10.252, 7.087, 9.926], [2.268, 9.375, 5.827], [1.397, 2.571, 9.858], [5.518, 10.246, 5.418], [4.424, 5.04, 23.876], [0.241, 5.055, 20.298], [6.909, 10.289, 22.108], [8.384, 3.289, 23.495], [6.865, 8.485, 18.619], [8.145, 5.022, 20.016], [5.414, 6.755, 18.147], [1.659, 3.286, 22.11], [4.426, 8.538, 23.873], [6.906, 3.29, 22.113], [9.631, 3.298, 21.908], [4.427, 1.539, 23.873], [2.558, 1.915, 16.649], [5.794, 5.04, 22.403], [4.384, 10.291, 21.916], [0.316, 1.534, 20.244], [9.694, 7.156, 14.796], [1.659, 6.786, 22.112], [1.984, 1.534, 23.923], [9.679, 1.541, 23.862], [1.917, 5.091, 16.716], [0.545, 5.036, 22.395], [8.322, 8.469, 20.056], [7.238, 8.54, 23.924], [1.983, 5.034, 23.925], [8.302, 1.55, 20.167], [2.895, 5.251, 19.923], [7.862, 10.275, 18.428], [1.439, 1.455, 18.363], [0.548, 8.535, 22.392], [4.38, 6.791, 21.917], [5.311, 10.092, 18.182], [7.938, 6.802, 18.185], [0.271, 7.013, 18.398], [6.739, 5.045, 18.494], [0.375, 8.637, 20.27], [4.414, 2.644, 16.287], [0.549, 1.535, 22.392], [7.239, 1.538, 23.923], [7.427, 4.772, 16.501], [10.041, 2.161, 17.862], [6.802, 1.457, 18.732], [4.034, 10.294, 19.819], [1.984, 8.537, 23.923], [4.546, 0.893, 15.124], [6.908, 6.789, 22.113], [1.661, 10.286, 22.107], [9.139, 3.565, 16.625], [2.141, 6.586, 14.365], [2.994, 1.509, 19.859], [9.677, 5.041, 23.869], [9.458, 3.258, 19.736], [9.679, 8.538, 23.864], [8.385, 6.787, 23.496], [4.379, 3.294, 21.918], [9.631, 6.79, 21.908], [7.237, 5.039, 23.926], [3.129, 3.285, 23.502], [8.385, 10.287, 23.493], [5.796, 1.538, 22.401], [9.634, 10.29, 21.908], [3.131, 10.285, 23.499], [0.22, 10.121, 18.279], [3.798, 3.415, 19.859], [5.478, 1.452, 20.224], [9.328, 6.661, 19.813], [3.131, 6.785, 23.502], [5.797, 8.539, 22.401], [4.164, 6.843, 19.781], [7.729, 3.202, 18.429], [5.422, 5.048, 20.209], [9.402, 10.319, 19.828], [4.088, 4.208, 15.268], [2.944, 8.574, 20.074], [2.622, 0.107, 12.533], [1.363, 8.486, 16.447], [6.896, 8.832, 16.341], [0.862, 7.856, 14.758], [1.493, 8.614, 18.622], [1.424, 5.309, 18.445], [2.511, 10.478, 15.343], [2.717, 7.006, 18.232], [4.938, 3.446, 18.169], [10.244, 3.676, 15.132], [7.89, 6.836, 15.83], [1.794, 4.315, 14.571], [5.546, 8.523, 20.218], [5.495, 10.103, 16.239], [10.016, 4.671, 18.019], [3.655, 6.519, 16.151], [2.66, 10.163, 18.185], [6.261, 1.511, 16.739], [1.897, 3.417, 18.821], [4.162, 8.894, 15.855]]}, "structure_after_r2SCAN": {"cell_angstrom": [10.5, 10.5, 29.0], "elements": "O Si O O Si Si O O O O O Si O Si O Si O O Si O O O O Si Si O Si O Si O Si O O O Si Si O O Si O O O Si O Si O Si Si Si O O O Si Si O O O Si O O O O O O O Si O O O O O O O O O Hf Hf O O O O O O O O Hf O O O O O O O Hf O O O O O O Hf Hf O O O O Hf O Hf Hf O O O Hf Hf O O O O Hf O O O Hf O Hf O O O Hf Hf Hf O Hf O Hf O Hf Hf Hf Hf O O Hf O O O O O Ta Ta Ta Ca O O O Ca Ca O Ta O Ca O O O O", "tags": "1000001100100110001011011011110010101011100100010011000011100010000010102122111222221221122212122111122111111221111212211121222222222211112211111111111111111111111111", "positions_angstrom": [[8.425, 9.422, 9.495], [5.124, 1.172, 6.096], [5.323, 3.706, 8.434], [8.865, 1.651, 5.799], [7.66, 2.62, 6.318], [10.136, 1.412, 6.769], [7.865, 1.226, 12.204], [3.798, 0.553, 10.172], [8.237, 4.099, 6.065], [4.528, 6.225, 8.44], [0.351, 8.271, 12.149], [8.641, 9.618, 7.926], [7.549, 8.554, 5.074], [3.694, 1.066, 11.71], [3.221, 2.62, 11.775], [0.167, 6.698, 8.46], [8.772, 8.165, 7.224], [3.753, 8.69, 8.901], [2.846, 10.002, 9.347], [9.89, 0.076, 7.647], [9.944, 4.245, 10.013], [5.177, 1.077, 12.365], [0.75, 8.021, 7.664], [9.776, 7.297, 11.441], [1.159, 9.848, 12.081], [2.434, 0.303, 7.959], [7.331, 8.654, 10.408], [8.221, 7.794, 11.458], [2.351, 3.521, 10.772], [3.275, 4.405, 9.821], [5.025, 7.752, 8.484], [9.002, 6.321, 5.255], [6.3, 1.789, 10.134], [10.246, 2.674, 7.797], [9.367, 1.576, 11.704], [6.013, 2.256, 8.63], [10.458, 0.473, 12.061], [3.163, 4.462, 7.036], [10.343, 2.791, 9.384], [1.411, 4.424, 11.781], [6.48, 9.77, 11.177], [3.552, 1.296, 5.715], [1.809, 5.321, 6.734], [1.099, 9.652, 13.844], [9.44, 5.14, 6.284], [1.423, 5.681, 8.287], [2.34, 0.419, 6.35], [10.269, 4.41, 11.607], [8.935, 7.883, 5.615], [7.305, 10.165, 7.201], [1.654, 9.637, 10.418], [9.724, 3.056, 12.314], [4.047, 4.688, 8.428], [1.264, 8.144, 6.114], [5.156, 1.198, 7.734], [0.493, 4.634, 6.014], [6.267, 7.809, 9.541], [6.483, 0.857, 11.448], [9.369, 1.713, 10.083], [9.471, 5.82, 7.761], [0.996, 1.225, 5.944], [10.416, 8.448, 5.211], [9.733, 5.82, 12.147], [2.024, 6.709, 5.868], [6.22, 2.295, 5.606], [6.49, 9.203, 6.153], [7.465, 2.416, 7.922], [5.609, 8.139, 7.008], [10.256, 7.112, 9.921], [2.268, 9.375, 5.827], [1.384, 2.567, 9.878], [5.518, 10.246, 5.418], [4.387, 5.259, 23.757], [0.219, 5.273, 20.182], [6.871, 10.507, 21.989], [8.346, 3.508, 23.376], [6.857, 8.705, 18.51], [8.126, 5.242, 19.911], [5.403, 6.961, 18.024], [1.621, 3.504, 21.99], [4.389, 8.756, 23.754], [6.868, 3.509, 21.994], [9.594, 3.516, 21.789], [4.389, 1.758, 23.754], [2.506, 2.166, 16.524], [5.756, 5.259, 22.284], [4.346, 10.51, 21.797], [0.278, 1.75, 20.124], [9.618, 7.343, 14.696], [1.621, 7.004, 21.993], [1.947, 1.752, 23.804], [9.641, 1.76, 23.742], [1.924, 5.263, 16.633], [0.508, 5.255, 22.276], [8.301, 8.687, 19.938], [7.201, 8.759, 23.805], [1.946, 5.252, 23.806], [8.263, 1.772, 20.05], [2.88, 5.46, 19.822], [7.837, 10.503, 18.318], [1.417, 1.678, 18.244], [0.511, 8.754, 22.273], [4.343, 7.01, 21.798], [5.287, 10.297, 18.055], [7.926, 7.021, 18.072], [0.269, 7.218, 18.298], [6.735, 5.264, 18.39], [0.346, 8.854, 20.146], [4.398, 2.832, 16.174], [0.511, 1.754, 22.273], [7.202, 1.757, 23.804], [7.402, 4.984, 16.403], [10.018, 2.378, 17.748], [6.778, 1.693, 18.614], [4.01, 10.506, 19.694], [1.947, 8.756, 23.804], [4.472, 1.072, 15.051], [6.87, 7.007, 21.994], [1.624, 10.505, 21.988], [9.121, 3.79, 16.513], [2.084, 6.706, 14.283], [2.95, 1.7, 19.75], [9.64, 5.26, 23.75], [9.44, 3.474, 19.618], [9.641, 8.756, 23.745], [8.347, 7.006, 23.377], [4.341, 3.513, 21.799], [9.594, 7.009, 21.788], [7.199, 5.257, 23.807], [3.092, 3.504, 23.383], [8.348, 10.506, 23.374], [5.758, 1.757, 22.282], [9.597, 10.508, 21.788], [3.094, 10.504, 23.38], [0.21, 10.342, 18.162], [3.768, 3.607, 19.754], [5.44, 1.664, 20.102], [9.31, 6.874, 19.691], [3.093, 7.004, 23.383], [5.759, 8.758, 22.282], [4.151, 7.048, 19.66], [7.717, 3.423, 18.314], [5.4, 5.26, 20.088], [9.375, 10.55, 19.704], [4.1, 4.396, 15.164], [2.911, 8.792, 19.951], [2.636, 0.151, 12.492], [1.336, 8.629, 16.354], [6.911, 9.051, 16.235], [0.81, 7.974, 14.676], [1.471, 8.822, 18.512], [1.421, 5.519, 18.35], [2.474, 10.6, 15.359], [2.71, 7.208, 18.127], [4.911, 3.6, 18.07], [10.2, 3.92, 15.007], [7.801, 7.036, 15.702], [1.797, 4.424, 14.525], [5.517, 8.74, 20.094], [5.497, 10.3, 16.126], [9.996, 4.895, 17.91], [3.648, 6.71, 16.047], [2.653, 10.374, 18.031], [6.264, 1.698, 16.605], [1.868, 3.62, 18.75], [4.183, 9.056, 15.757]]}, "run_times": ["melt and quench of 2 cells with the learned potential PET-MAD, 64 runs (166 atoms): 2,098 to 5,606 s each on 4 vCPUs (AMD EPYC, Intel Xeon).", "r²SCAN relaxation, 128 runs (166 atoms): 123 to 838 s each on 16 vCPUs (AMD EPYC, Intel Xeon).", "HSE06 single point, 4 runs (166 atoms): 647 to 908 s each on 16 vCPUs (AMD EPYC, Intel Xeon)."]}